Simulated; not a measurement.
{"formula": "C16H18N4Na2O12V2", "space_group": "P-1", "property": "band gap", "method": {"name": "HSE06, without phonons or spin–orbit coupling, but for the values that name the coupling", "program": "dft", "known_error": "In our tests on 25 oxides of early transition metals to which it gave 2 to 4 eV, HSE06 missed the measured gap, mostly an edge of absorption, by 0.4 eV on average, and was usually too wide."}, "notes": ["Coordinates of k are in the reciprocal axes of the conventional cell."], "structure": {"cell": {"a": 7.81, "b": 8.335, "c": 8.951, "alpha": 84.66, "beta": 69.42, "gamma": 79.64}, "sites": [["Na", "2i", 0.0517, 0.4075, 0.1563], ["V", "2i", 0.263, 0.7706, 0.2258], ["C", "2i", 0.0491, 0.5702, 0.4657], ["C", "2i", 0.1808, 0.8962, 0.566], ["C", "2i", 0.2679, 0.035, 0.5044], ["C", "2i", 0.2833, 0.1412, 0.6109], ["C", "2i", 0.3365, 0.0703, 0.3377], ["C", "2i", 0.3631, 0.2793, 0.5545], ["C", "2i", 0.4192, 0.2104, 0.2818], ["C", "2i", 0.4312, 0.3127, 0.3898], ["O", "2i", 0.112, 0.5933, 0.312], ["O", "2i", 0.1064, 0.1666, 0.0348], ["O", "2i", 0.175, 0.818, 0.0807], ["O", "2i", 0.2098, 0.5428, 0.9213], ["O", "2i", 0.3199, 0.9763, 0.2354], ["O", "2i", 0.4627, 0.656, 0.1595], ["N", "2i", 0.0669, 0.6659, 0.5644], ["N", "2i", 0.1616, 0.7882, 0.4785], ["H", "2i", 0.0139, 0.1578, -0.0133], ["H", "2i", 0.1231, 0.878, 0.6953], ["H", "2i", 0.163, 0.0557, 0.0496], ["H", "2i", 0.2264, 0.6431, 0.9595], ["H", "2i", 0.2317, 0.113, 0.7382], ["H", "2i", 0.3307, 0.472, 0.8918], ["H", "2i", 0.3739, 0.3601, 0.6376], ["H", "2i", 0.4715, 0.2358, 0.154], ["H", "2i", 0.4936, 0.4214, 0.345]], "relaxed_in": "r²SCAN+rVV10", "starting_structure": "a measured one from the Crystallography Open Database"}, "values": {"band_gap_eV": 2.42, "gap_type": "direct", "valence_top_at": "zone-boundary point k = (0, 0.5, 0.5)", "conduction_bottom_at": "zone-boundary point k = (0, 0.5, 0.5)", "least_direct_gap_eV": 2.42, "band_gap_with_spin_orbit_eV": 2.42}, "ground_state": {"method": "r²SCAN+rVV10", "program": "dft", "energy_above_hull_meV_per_atom": 192, "band_gap_eV": 1.75, "magnetic_order": "none"}, "notes_on_the_results": {"notes": ["Spin–orbit coupling doesn't change the gap in r²SCAN on this structure, and so is taken not to change HSE06's."]}, "run_times": {"this_property": ["HSE06 single point with band energies (54 atoms, 3×3×3 k-mesh, bands at 7 k-points): 59 s on 32 vCPUs (AMD EPYC).", "r²SCAN single point, 2 runs (54 atoms): 11 s (3×3×3 k-mesh) and 22 s (80 k-points) on 16 vCPUs (AMD EPYC).", "r²SCAN single point with band energies, 3 runs (54 atoms, 3×3×3 k-mesh): from 14 s (bands at 15 k-points) to 32 s (bands at 106 k-points) on 16 vCPUs (AMD EPYC), summing to 64 s.", "r²SCAN+SOC single point with band energies (54 atoms, 3×3×3 k-mesh, with a search for the band edges over many further k-points): 35 s on 16 vCPUs (AMD EPYC).", "Together these used 67 vCPU-minutes.", "Of these, the runs added for a study of the band edges with spin–orbit coupling (methods run: r²SCAN, r²SCAN+SOC) used 35 vCPU-minutes.", "A calculation may also rest on runs that weren't added for it."]}}